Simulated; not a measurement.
{"formula": "La2Ir4Sn3Sb", "space_group": "P-4m2", "property": "Bader charges", "method": {"name": "r²SCAN, with Bader's analysis of the density", "program": "our DFT code", "known_error": "In our tests on over 100 crystals, our DFT code's and VASP's mean charges of an element differed by 0.01 e in the median, and by about 0.3 e at most, in perchlorates, where our DFT code's match a calculation with all the electrons."}, "notes": ["Sites are numbered by element in the order of the structure's list, and are given only where an element's atoms differ by 0.05 e or more.", "A Bader charge is not an oxidation state: in a salt it's usually smaller, and in an alloy it also counts how the atoms share the space.", "Our own script averages the atoms' charges, and gives any maximum of the density on a bond between two like atoms of a non-metal or metalloid to those atoms.", "Electrons between the atoms, as in an electride, count as an atom's unless the density has a maximum there.", "The values leave out spin–orbit coupling."], "values": {"mean_charges_e": {"La": 1.65, "Ir": -1.28, "Sn": 0.51, "Sb": 0.3}, "charges_of_unlike_sites_e": {"Ir1": -1.05, "Ir2": -1.06, "Ir3": -1.51, "Sn1": 0.57, "Sn2": 0.48}, "mean_basin_volumes_Å3": {"La": 22.0, "Ir": 24.7, "Sn": 18.7, "Sb": 20.3}}, "structure": {"cell": {"a": 4.523, "c": 10.721}, "sites": [["La", "2g", 0, 0.5, 0.25], ["Ir", "1a", 0, 0, 0], ["Ir", "1b", 0.5, 0.5, 0], ["Ir", "2g", 0, 0.5, 0.6268], ["Sn", "1c", 0.5, 0.5, 0.5], ["Sn", "2g", 0, 0.5, 0.8698], ["Sb", "1d", 0, 0, 0.5]], "relaxed_in": "r²SCAN", "starting_structure": "a calculated one from the Alexandria database"}, "ground_state": {"method": "r²SCAN", "program": "our DFT code", "energy_above_hull_meV_per_atom": 8, "magnetic_order": "none"}, "run_times": {"this_property": ["Our DFT code, r²SCAN single point with Bader charges (10 atoms, 384 k-points): 49 s on 4 vCPUs (AMD EPYC)."]}}